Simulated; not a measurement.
{"material": "amorphous Al₅₆Si₁₆Y₁₆B₁₂ oxide", "family": "silicate glasses and oxynitrides", "design": {"base": "Al", "second": "B", "second_percent": 12, "third": "Si", "third_percent": 16, "fourth": "Y", "fourth_percent": 16, "nitrogen": 0}, "nominal_atomic_percent": {"Al": 21.71, "B": 4.65, "O": 61.24, "Si": 6.2, "Y": 6.2}, "method": "One cell of this glass, which learned potentials quenched from the melt and DFT then relaxed. One cell's values scatter about the glass's. Springs kept the hot anions from pairing. So fast a quench leaves more disorder than a real glass has, and the composition may really crystallise or unmix. VASP then calculated the cells in r²SCAN+rVV10 at one k-point, without spin. A cell counts as relaxed if no force is over 0.15 eV/Å. A learned potential proposes how the ions follow a strain or a field, and directions in which it slides are pinned. That can leave one cell's modulus a fifth too high. The moduli are Voigt's averages, an upper bound. Neighbours are counted within 1.32 times the cation's usual distance to its three nearest anions, and their means are over the cations. The mean bond length averages each kind of bond's median. The formation energy is from the elements' crystals and molecules, whose runs had their own cutoff and k-meshes, with no correction. The electrons' responses are plain r²SCAN's. The spectrum is of independent electrons on a finer mesh, with the empty bands raised by HSE06's shift. Tauc's line is fitted where α is 30,000 to 200,000 per cm, and no gap is given where it ends well below the cells' lowest transitions. The index is at 633 nm, from ε∞ in a finite field, with that spectrum's dispersion.", "check_against_measurements": {"summary": "Against measurements on dense films and bulk glasses of oxides and oxynitrides, this method's mean error, and its root-mean-square error in a change, were: density 1% low and 5% (45 cases); Young's modulus 18% low and 21% (29 cases); index 1% high and 3% (34 cases); dielectric constant κ 3% low and 37% (76 cases); Tauc gap 13% low and 23% (31 cases, and 1 with no value). Over amorphous materials of all sorts, they were 1% high and 2% for 50 bond lengths, and 1% high and 13% for 53 coordination numbers. No formation energy or thermal conductivity was compared.", "properties": {"density": {"bar": "met", "least_change_taken_as_resolved": "12%"}, "Young's modulus": {"bar": "missed, with an error in a change of 21% (23% among films), against a bar of 11% and 64% for predicting no change", "least_change_taken_as_resolved": "26%"}, "refractive index": {"bar": "missed, with an error in a change of 4.1% among films, against a bar of 3.5% and 19% for predicting no change", "least_change_taken_as_resolved": "7%"}, "dielectric constant κ": {"bar": "missed, with an error in a change of 37% (45% among films), against a bar of 15% and 90% for predicting no change", "least_change_taken_as_resolved": "45%"}, "Tauc gap": {"bar": "missed, with an error in a change of 23%, against a bar of 9% and 39% for predicting no change", "least_change_taken_as_resolved": "26%"}, "mean bond length": {"bar": "missed, with an error in a change of 2.7% among films, against a bar of 2% and 22% for predicting no change", "least_change_taken_as_resolved": "4%"}, "mean coordination number": {"bar": "missed, with an error in a change of 13% (15% among films), against a bar of 10% and 69% for predicting no change", "least_change_taken_as_resolved": "17%"}}}, "atoms_in_the_cell": {"Al": 21, "B": 5, "O": 60, "Si": 6, "Y": 6}, "density_g_per_cm3": 3.288, "youngs_modulus_gpa": 98.411, "mean_coordination": 4.474, "mean_bond_length_angstrom": 1.852, "formation_energy_ev_per_atom": -3.212, "static_dielectric_constant": 9.201, "refractive_index": 1.678, "tauc_gap_ev": 6.415, "bulk_modulus_gpa": 70.044, "shear_modulus_gpa": 38.872, "electronic_dielectric_constant": 2.773, "hse06_gap_between_levels_at_gamma_ev": 5.85, "failures": [], "structure_from_the_learned_potential": {"cubic_cell_side_angstrom": 10.565, "positions_angstrom": {"Al": [[5.818, 7.453, 2.702], [8.497, 3.296, 5.904], [6.971, 5.933, 7.199], [9.957, 5.861, 5.719], [8.984, 1.108, 10.465], [6.192, 2.438, 0.401], [0.932, 2.816, 6.189], [6.793, 9.926, 1.034], [1.045, 0.646, 1.12], [4.131, 5.751, 7.891], [10.015, 0.708, 7.497], [3.455, 7.019, 0.75], [8.569, 6.402, 1.865], [4.136, 3.46, 3.397], [0.173, 3.634, 0.212], [2.002, 9.274, 9.589], [6.254, 10.089, 4.146], [6.019, 5.795, 10.498], [6.981, 4.389, 2.396], [10.044, 4.192, 3.199], [5.683, 4.14, 5.423]], "B": [[2.394, 4.746, 9.651], [9.826, 8.91, 6.25], [7.488, 2.14, 3.428], [3.441, 2.808, 6.167], [0.845, 1.538, 3.672]], "O": [[9.24, 6.848, 8.849], [0.639, 4.624, 1.64], [3.313, 8.402, 10.331], [8.28, 3.087, 4.11], [7.03, 1.043, 4.028], [6.043, 4.239, 0.805], [0.801, 9.743, 0.226], [1.555, 5.849, 9.331], [2.753, 0.988, 0.568], [0.946, 0.444, 2.847], [3.616, 9.841, 2.335], [7.127, 6.316, 2.862], [5.496, 0.657, 0.972], [5.135, 2.242, 9.497], [3.749, 1.698, 6.882], [4.28, 3.111, 5.122], [5.328, 5.395, 6.605], [3.433, 4.403, 8.74], [2.974, 10.229, 8.451], [10.369, 5.788, 3.955], [3.035, 5.235, 0.499], [7.764, 6.269, 0.262], [4.43, 7.684, 3.703], [9.481, 4.333, 9.871], [0.972, 1.628, 7.529], [8.75, 4.648, 2.083], [7.109, 9.01, 5.156], [6.318, 10.153, 7.487], [8.469, 10.398, 0.963], [9.47, 0.178, 9.057], [0.265, 2.668, 3.255], [9.675, 7.702, 1.689], [10.191, 3.888, 5.791], [2.425, 3.653, 6.396], [2.211, 8.963, 4.489], [7.107, 2.534, 2.156], [6.764, 3.197, 6.36], [0.926, 8.268, 8.618], [2.14, 6.883, 2.051], [6.549, 7.636, 7.365], [2.843, 4.514, 3.084], [6.67, 8.941, 10.186], [7.203, 5.098, 8.745], [10.456, 1.9, 0.522], [0.654, 6.196, 6.839], [8.758, 9.031, 7.139], [5.141, 6.829, 1.199], [5.021, 6.484, 9.232], [9.934, 7.911, 5.345], [8.238, 5.391, 6.098], [6.393, 9.158, 2.585], [7.622, 2.05, 9.993], [3.042, 7.088, 7.546], [1.376, 1.525, 4.96], [8.79, 1.8, 6.892], [1.701, 3.53, 9.975], [5.702, 4.304, 3.653], [4.54, 10.126, 4.748], [4.052, 1.976, 2.587], [0.128, 9.975, 6.391]], "Si": [[1.47, 6.831, 8.032], [3.674, 9.094, 3.816], [7.18, 8.991, 6.733], [8.576, 5.578, 9.508], [2.116, 5.236, 1.889], [3.974, 0.702, 1.638]], "Y": [[6.688, 1.718, 7.977], [9.409, 8.685, 10.044], [5.032, 8.702, 8.861], [0.503, 7.887, 3.385], [2.383, 10.475, 6.257], [3.043, 2.043, 8.991]]}}, "structure_relaxed_by_dft": {"cubic_cell_side_angstrom": 10.485, "positions_angstrom": {"Al": [[5.941, 7.29, 2.749], [8.412, 3.33, 5.928], [6.938, 5.882, 7.216], [9.735, 6.225, 5.464], [8.91, 1.07, 10.378], [6.103, 2.357, 0.427], [0.941, 2.828, 6.101], [6.803, 9.81, 1.07], [1.013, 0.654, 1.106], [4.077, 5.741, 7.859], [9.941, 0.75, 7.479], [3.561, 7.041, 0.774], [8.893, 6.107, 2.125], [4.05, 3.475, 3.305], [0.117, 3.643, 0.326], [1.964, 9.177, 9.558], [6.229, 9.917, 4.145], [6.065, 5.722, 10.403], [6.945, 4.326, 2.317], [9.738, 3.915, 3.53], [5.601, 4.213, 5.333]], "B": [[2.332, 4.726, 9.59], [9.779, 8.97, 6.054], [7.371, 2.045, 3.437], [3.422, 2.86, 6.13], [0.881, 1.531, 3.613]], "O": [[9.08, 6.714, 8.708], [0.537, 4.923, 1.48], [3.358, 8.419, 10.277], [8.179, 2.987, 4.13], [7.01, 0.938, 4.077], [5.964, 4.154, 0.778], [0.822, 9.551, 0.407], [1.399, 5.683, 9.097], [2.712, 0.93, 0.596], [0.876, 0.348, 2.85], [3.566, 9.687, 2.384], [7.246, 6.148, 2.883], [5.438, 0.544, 0.986], [5.029, 2.148, 9.474], [3.776, 1.757, 6.849], [4.204, 3.171, 5.046], [5.284, 5.429, 6.567], [3.408, 4.371, 8.704], [2.875, 10.179, 8.398], [9.89, 5.739, 3.758], [2.951, 5.379, 0.432], [7.843, 6.065, 0.371], [4.531, 7.54, 3.753], [9.427, 4.148, 9.668], [0.96, 1.693, 7.467], [8.736, 4.293, 2.046], [7.034, 8.782, 5.125], [6.307, 10.096, 7.412], [8.458, 10.337, 1.049], [9.483, 0.114, 9.023], [0.363, 2.641, 3.062], [9.639, 7.612, 1.624], [10.109, 3.737, 5.442], [2.394, 3.697, 6.377], [2.242, 8.844, 4.532], [6.936, 2.428, 2.191], [6.671, 3.262, 6.295], [0.868, 8.182, 8.605], [2.202, 7.013, 2.064], [6.555, 7.584, 7.413], [2.747, 4.513, 2.953], [6.773, 8.832, 10.121], [7.081, 5.007, 8.757], [10.37, 1.869, 0.504], [0.521, 6.305, 6.624], [8.755, 8.966, 7.001], [5.224, 6.762, 1.228], [4.979, 6.471, 9.208], [9.857, 8.069, 5.031], [8.216, 5.387, 6.086], [6.406, 9.022, 2.592], [7.506, 1.944, 9.916], [2.955, 7.031, 7.468], [1.444, 1.555, 4.874], [8.697, 1.871, 6.945], [1.703, 3.508, 10.052], [5.626, 4.317, 3.562], [4.541, 10.001, 4.766], [3.991, 1.921, 2.599], [0.15, 10.021, 6.273]], "Si": [[1.365, 6.771, 7.893], [3.707, 8.91, 3.861], [7.158, 8.899, 6.697], [8.53, 5.436, 9.474], [2.023, 5.373, 1.835], [3.93, 0.627, 1.666]], "Y": [[6.519, 1.765, 7.898], [9.269, 8.492, 9.999], [5.067, 8.683, 8.849], [0.605, 8.459, 2.954], [2.432, 10.412, 6.216], [2.948, 2.054, 8.954]]}}, "run_times": ["melt and quench on the learned potential PET-MAD-S 1.6 (with VASP's single points, to correct its pressure), 6 runs (98 to 103 atoms): 5,995 to 6,927 s each on 4 vCPUs (AMD EPYC).", "r²SCAN+rVV10 relaxation in VASP, 6 runs (98 to 103 atoms): 223 to 673 s each on 16 vCPUs (AMD EPYC).", "r²SCAN response to a field in VASP, 4 runs (98 atoms): 747 to 1,406 s each on 16 vCPUs (AMD EPYC).", "r²SCAN+rVV10 force constants in VASP, 4 runs (98 atoms): 347 to 778 s each on 16 vCPUs (AMD EPYC, Intel Xeon).", "r²SCAN+rVV10 elastic constants in VASP, 6 runs (98 to 103 atoms): 492 to 1,066 s each on 16 vCPUs (AMD EPYC, Intel Xeon).", "HSE06 levels in VASP, 4 runs (98 atoms): 121 to 234 s each on 16 vCPUs (AMD EPYC).", "r²SCAN optical spectrum in VASP, 4 runs (98 atoms): 351 to 839 s each on 16 vCPUs (AMD EPYC, Intel Xeon)."]}